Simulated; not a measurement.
{"formula": "Sr4Ru3O10", "space_group": "Cmce", "property": "surface energy and work function", "of": {"face": "(1 0 0)", "termination": "O, with Sr at 0.19 Å beneath it as cut"}, "method": {"name": "r²SCAN on a slab", "program": "dft", "known_error": "In our r²SCAN tests on four faces of Fe and Ni, work functions were 0.25 to 1.0 eV too low, and Fe's mean surface energy matched measurement; other magnets' are untested."}, "notes": ["The slab was started in the crystal's magnetic order, and no other was tried at the face.", "The surface stress is rough: in our test on one face of a metal, it went from 0.8 to 1.9 N/m with the mesh and the thickness.", "The moments are sizes, for each element's outermost atoms, however deep those lie. Each is within a sphere whose radius is about 0.4 of its atom's shortest bond, so a change in that bond at the face changes the value by that alone.", "The cut breaks 13.2 Sr–O (2.46 Å) bonds per nm², for the two new faces together.", "The slab is bare and stoichiometric. A learned potential (PET-OMat) chose its cut and starting positions, from which r²SCAN relaxed it. A reconstruction may have been missed, and no other thickness was tried.", "The remaining notes are on the crystal's structure and ground state.", "Without a U, r²SCAN can turn an insulating oxide or halide with moments into a metal.", "r²SCAN can give a metal moments that are too large, or that the real one lacks, and can choose the wrong order."], "caution": "The crystal's structure or ground state is in some doubt; see the notes after the results.", "values": {"surface_energy_J_per_m2": 0.71, "work_function_eV": 2.0, "tensile_surface_stress_averaged_over_directions_N_per_m": 1.7, "outer_atoms_move_out_from_slab_middle_A": {"O": -0.01}, "moment_within_spheres_of_topmost_atoms_μB": {"Ru": 1.1}, "their_moment_within_spheres_in_the_crystal_μB": {"Ru": 1.07}}, "structure": {"cell": {"a": 28.709, "b": 5.509, "c": 5.509}, "sites": [["Sr", "8d", 0.2961, 0, 0], ["Sr", "8d", 0.4303, 0, 0], ["Ru", "4a", 0, 0, 0], ["Ru", "8d", 0.1401, 0, 0], ["O", "8d", 0.0686, 0, 0], ["O", "8d", 0.2103, 0, 0], ["O", "8f", 0, 0.2031, 0.2969], ["O", "16g", 0.1389, 0.2145, 0.7146]], "relaxed_in": "r²SCAN", "starting_structure": "a measured one from the Crystallography Open Database", "slab": {"atoms": 34, "thickness_A": 14.4, "surface_cell": {"a": 5.51, "b": 5.51, "gamma": 90.0}}}, "ground_state": {"method": "r²SCAN", "program": "dft", "energy_above_hull_meV_per_atom": 0, "magnetic_order": "ferromagnetic", "kind_of_order_is_decided_in_this_method": false}, "notes_on_the_results": {"notes": ["The remaining notes are on the crystal's structure and ground state.", "The magnetic order is undecided, since the lowest states are too close to rank with confidence.", "The ground state leaves out spin–orbit coupling, which is strong on Ru, and can change or remove the moments, and with them the order and any gap."]}, "run_times": {"this_property": ["The learned potential PET-OMat, first guess at the structure, which DFT may not use (34 atoms): 9 s on 4 vCPUs (AMD EPYC).", "The learned potential PET-OMat, screening and relaxations of candidate slabs, 4 runs: from 64 s (at most 96 atoms, 1 face) to 7.1 min (at most 160 atoms, 10 faces) on 16 vCPUs (AMD EPYC), summing to 12 min.", "r²SCAN relaxation in a fixed cell, 3 runs (spin-polarised, cell with vacuum): from 27 s (34 atoms, 49 k-points, 5 steps) to 6.4 min (68 atoms, 21 k-points, 7 steps) on 16 vCPUs (AMD EPYC), summing to 13 min.", "r²SCAN single point, 6 runs (spin-polarised): from 47 s (34 atoms, 100 k-points, cell with vacuum) to 6.0 min (68 atoms, 40 k-points, cell with vacuum) on 16 vCPUs (AMD EPYC), summing to 18 min.", "Together these used 11 vCPU-hours.", "These runs were for 3 cuts of its faces together."]}}